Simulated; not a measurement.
{"formula": "Mg2Ga2S5", "space_group": "P-3m1", "property": "band gap under pressure", "method": {"name": "r²SCAN+rVV10, from cells of slightly less and more volume with the shape and atoms relaxed, at 0 K", "program": "dft", "known_error": "In our tests of r²SCAN on nine mostly stiff crystals without moments, the gap's dE/d ln V was on average 1.0 eV from the measured one and its dE/dP 7 meV per GPa, though a soft crystal's error per GPa can be many times that."}, "notes": ["Its molecules, chains or layers are only weakly bound to one another, so the modulus, and any slope per GPa, is rough.", "The remaining notes are on the crystal's structure and ground state.", "The gap in r²SCAN+rVV10 is typically 20 to 30% too narrow, by our tests."], "caution": "Some of these results are doubtful; see the notes after them.", "structure": {"cell": {"a": 3.691, "c": 15.213}, "sites": [["Mg", "2d", "1/3", "2/3", 0.0993], ["Ga", "2d", "1/3", "2/3", 0.6693], ["S", "1a", 0, 0, 0], ["S", "2d", "1/3", "2/3", 0.3957], ["S", "2d", "1/3", "2/3", 0.8126]], "relaxed_in": "r²SCAN+rVV10", "starting_structure": "a calculated one from the Materials Project"}, "values": {"gap_slope_with_pressure_meV_per_GPa": null, "gap_slope_with_log_volume_eV": null, "least_direct_gap_slope_with_log_volume_eV": null, "hydrostatic_bulk_modulus_GPa": 43.2}, "ground_state": {"method": "r²SCAN+rVV10", "program": "dft", "energy_above_hull_meV_per_atom": 8, "band_gap_eV": 1.81, "magnetic_order": "none"}, "notes_on_the_results": {"notes": ["With 2% less and more volume (steps of 0.02 in ln V), and the shape and atoms relaxed, the pressure changes by +0.99 and −0.73 GPa, which is a bulk modulus of 43.2 GPa. Each 1% of volume changes a by 0.20% and c by 0.59%.", "The r²SCAN+rVV10 gap changes by +67 meV when squeezed and by −57 meV when stretched. Those make no single slope. The squeezed side alone gives a dE/d ln V of −3.37 eV and the stretched side −2.86, and neither counts as a result.", "The least direct gap changes by +67 meV when squeezed and by −57 meV when stretched. Those make no single slope. The squeezed side alone gives a dE/d ln V of −3.37 eV and the stretched side −2.86, and neither counts as a result."]}, "run_times": {"this_property": ["r²SCAN+rVV10 relaxation in a fixed cell, 7 runs (9 atoms, 300 k-points): from 6 s (1 step) to 13 s (5 steps) on 16 vCPUs (AMD EPYC), summing to 67 s.", "r²SCAN+rVV10 single point with band energies, 3 runs (9 atoms, 72 k-points, bands at 33 k-points): 8 s each on 4 vCPUs (AMD EPYC), summing to 24 s.", "Together these used 19 vCPU-minutes."]}}